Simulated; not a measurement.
{"formula": "TiNiIrZn", "space_group": "I-4m2", "property": "phonon-limited electrical resistivity", "method": {"name": "Harmonic phonons and their coupling to the electrons by linear response in PBEsol, with spin–orbit coupling, and then the Boltzmann equation, whose result our own script scales to the converged plasma energy", "program": "dft", "known_error": "In our tests on 16 heavy metals it gave 0.6 to 1.3 times the measured resistivities, and typically 0.85 times."}, "notes": ["The mesh of phonons stands for a supercell 12 Å wide. The electrons' smearing of 0.4 eV, with which the phonons were calculated, can hide a weak charge-density wave. For the sums over the Fermi surface, the phonons and their coupling were interpolated onto a much denser mesh.", "The resistivity that is given without an axis is the inverse of the conductivity's mean over directions, the mean free path is a mean too, and the plasma energy a root mean square.", "In our tests on 19 superconductors, which were without spin–orbit coupling, λ in PBEsol missed the value inferred from experiment by a factor of 1.4 on average.", "It's in PBEsol since we don't run r²SCAN's linear response with spin–orbit coupling."], "caution": "Some of these results are doubtful; see the notes after them.", "values": {"resistivity_300K_microohm_cm": 13, "resistivity_by_axis_300K_microohm_cm": {"a": 51, "c": 5.0}, "resistivity_rise_300K_percent_per_K": 0.37, "resistivity_77K_microohm_cm": 1.9, "resistivity_of_8nm_wire_along_best_of_three_axes_300K_microohm_cm": 6.5, "current_weighted_mean_free_path_300K_nm": 9.6, "drude_lifetime_300K_fs": 19, "electronic_thermal_conductivity_by_wiedemann_franz_300K_W_per_m_K": 58, "plasma_energy_eV": 4.5, "plasma_energy_by_axis_eV": {"a": 2.4, "c": 7.1}, "root_mean_square_fermi_speed_1e6_m_per_s": 0.52, "states_of_both_spins_at_fermi_level_per_eV_per_atom": 0.38, "electron_phonon_coupling_lambda": 0.22, "transport_electron_phonon_coupling": 0.23, "phonon_energy_below_which_half_of_the_transport_coupling_lies_meV": 18, "phonon_energy_below_which_half_of_the_resistivity_at_77K_lies_meV": 12}, "structure": {"cell": {"a": 3.943, "c": 6.837}, "sites": [["Ti", "2a", 0, 0, 0], ["Ni", "2c", 0, 0.5, 0.25], ["Ir", "2d", 0, 0.5, 0.75], ["Zn", "2b", 0, 0, 0.5]], "relaxed_in": "r²SCAN", "starting_structure": "a calculated one from the Alexandria database"}, "ground_state": {"method": "r²SCAN", "program": "dft", "energy_above_hull_meV_per_atom": 0, "magnetic_order": "none"}, "notes_on_the_results": {"notes": ["The values aren't for the structure given, but for the one to which it relaxes again in PBEsol without spin–orbit coupling, where its volume is 1.4% smaller.", "In μΩ cm, the resistivity is 1207 times the transport coupling, λ_tr, over the square of the plasma energy in eV, times 0.95 for how fully 300 K excites the phonons, and times 0.99 for the rest: the current favours the states that scatter least, and the bands change within kT of the Fermi level. The rise with temperature and the value at 77 K are by Ziman's formula, which at 77 K lay 10 to 80% above the full Boltzmann equation in our tests.", "The wire is a square one along c, the best of three directions at right angles, whose walls scatter every electron diffusely. Wires in other directions may differ: in our two tests on cubic metals, they gave up to 7% more in NiAl, and about twice as much in ReO₃.", "The mean free path isn't scaled to the converged plasma energy, and its convergence with the mesh for the Fermi surface wasn't checked. With an eighth of the points on the mesh for the Fermi surface, the resistivity comes out 2% lower, and changes by up to 3% along single directions, and the wire's differs by 1%. The full mesh's density of states is within 3% of the converged one. The phonons' own mesh wasn't refined. The phonons were calculated directly at none of the wavevectors that would double the primitive cell, so an instability there could be missed."]}, "run_times": {"this_property": ["PBEsol single point (4 atoms, 200 k-points): 4 s on 4 vCPUs (Intel Xeon).", "PBEsol relaxation, 2 runs (4 atoms): 8 s (800 k-points, 5 steps) and 27 s (4,000 k-points, 4 steps) on 4 vCPUs (Intel Xeon).", "PBEsol+SOC DFPT electron–phonon coupling with its ground state, Boltzmann resistivity and Eliashberg equations (4 atoms, 9×9×9 k-mesh, 3×3×3 q-mesh, 22×22×22 fine k- and q-mesh): 44 min on 60 vCPUs (Intel Xeon).", "Together these used 44 vCPU-hours."]}}